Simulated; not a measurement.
{"formula": "GeO2", "space_group": "Ama2", "property": "a calculation that gave no result", "of": {"calculation": "a switching path"}, "method": {"name": "a switching path, for the crystal as relaxed in r²SCAN", "program": "The DFT code for the ground state"}, "notes": ["The remaining notes are on the crystal's structure and ground state.", "The gap in r²SCAN is typically 20 to 30% too narrow, by our tests."], "structure": {"cell": {"a": 8.597, "b": 8.957, "c": 5.077}, "sites": [["Ge", "8c", 0.0637, 0.1642, 0], ["O", "4a", 0, 0, 0.1516], ["O", "4b", 0.25, 0.1524, 0.8664], ["O", "8c", 0.0639, 0.3032, 0.2396]], "relaxed_in": "r²SCAN", "starting_structure": "a calculated one from the Alexandria database"}, "ground_state": {"method": "r²SCAN", "program": "dft", "energy_above_hull_meV_per_atom": 80, "magnetic_order": "none"}, "notes_on_the_results": {"notes": ["The polarisation would be the change from a reference, a non-polar structure halfway to the reversed crystal, and each near one that DFT was given couldn't be relaxed, or changed too far as it relaxed. The search went on to far references, which take a large shear, or a shift of over 1.2 Å for some atom or 0.56 Å as a root mean square. Their paths' values are printed only for comparison, since a real crystal may well not switch by so long a route. A far one, in space group P6_3/mmc, lies 116 meV per atom above the crystal. Its unrelaxed path's barrier is 116 meV per atom, and it carries 0.0 μC/cm². Of five far references that were found, DFT was given only the one that a learned potential, PET-OMat, chose after relaxing each itself. No value here is the potential's.", "The remaining notes are on the crystal's structure and ground state.", "The crystal lies 80 meV per atom above another structure of this formula, one from the Materials Project in space group P4_2/mnm."]}, "run_times": {"this_calculation": ["r²SCAN relaxation, 4 runs (12 atoms): from 9 s (48 k-points, 2 steps) to 30 s (48 k-points, 13 steps) on 4 vCPUs (AMD EPYC), summing to 70 s.", "r²SCAN relaxation (12 atoms, 192 k-points, 2 steps): 9 s on 16 vCPUs (AMD EPYC).", "r²SCAN single point (12 atoms, 240 k-points): 17 s on 4 vCPUs (AMD EPYC).", "The learned potential PET-OMat, screening of polarisation-switching paths (12 atoms, 5 paths): 28 s on 4 vCPUs (AMD EPYC).", "r²SCAN single point with band energies, 2 runs (12 atoms, 48 k-points): 10 s (bands at 23 k-points) and 17 s (bands at 55 k-points) on 4 vCPUs (AMD EPYC).", "r²SCAN single point with Berry-phase polarisation, 10 runs (12 atoms, 75 k-points): 8 to 13 s each on 4 vCPUs (AMD EPYC), summing to 1.8 min.", "Together these used 19 vCPU-minutes."]}}